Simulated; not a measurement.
{"formula": "Y2MgNi4Ga3", "space_group": "P-4m2", "property": "plasma frequency and Fermi velocity", "method": {"name": "r²SCAN", "program": "The DFT code and BoltzTraP2 26.3.1", "known_error": "In our tests on 28 metals, its plasma frequencies missed the measured ones by 13% in the median and were mostly too high, most of all in the magnets Fe and FeSn, at 1.7 and 2.6 times the measured."}, "notes": ["BoltzTraP2 interpolated the bands from 455 irreducible k-points. The sums over the Fermi surface are at 300 K, without spin–orbit coupling. The plasma frequency is Drude's, unscreened. All electrons are taken to have one mean free path λ, which isn't calculated. Correlations that make electrons heavier are left out.", "These are the figures of the magnetic order that is given, and can change much with that order."], "caution": "The crystal's structure or ground state is in some doubt; see the notes after the results.", "values": {"plasma_frequency_eV": 4.44, "rms_fermi_velocity_1e5_m_per_s": 4.57, "resistivity_times_mean_free_path_1e-16_ohm_m2": 11.9, "lowest_plasma_frequency_eV": 3.69, "highest_plasma_frequency_eV": 4.77, "resistivity_times_mean_free_path_along_best_axis_1e-16_ohm_m2": 9.92, "resistivity_times_mean_free_path_along_worst_axis_1e-16_ohm_m2": 19.4}, "structure": {"cell": {"a": 3.976, "c": 10.405}, "sites": [["Y", "2g", 0, 0.5, 0.2593], ["Mg", "1a", 0, 0, 0], ["Ni", "1c", 0.5, 0.5, 0.5], ["Ni", "1d", 0, 0, 0.5], ["Ni", "2g", 0, 0.5, 0.8514], ["Ga", "1b", 0.5, 0.5, 0], ["Ga", "2g", 0, 0.5, 0.6239]], "relaxed_in": "r²SCAN", "starting_structure": "a calculated one from the Alexandria database"}, "ground_state": {"method": "r²SCAN", "program": "dft", "energy_above_hull_meV_per_atom": 50, "magnetic_order": "antiferromagnetic", "kind_of_order_is_decided_in_this_method": false}, "notes_on_the_results": {"notes": ["The plasma frequency is 4.77 eV in the ab plane and 3.69 along c, with a root mean square of 4.44. On their own k-mesh, these sums have 0.59 states per eV and atom at the Fermi level.", "The resistivity times λ is 9.92 × 10⁻¹⁶ Ω m² in the ab plane and 19.4 along c, with a harmonic mean of 11.9.", "The remaining notes are on the crystal's structure and ground state.", "The magnetic order is undecided, since the lowest states are too close to rank with confidence. DFT often gives a metal weak moments that the real one lacks, so this one's may not be real."]}, "run_times": {"this_property": ["r²SCAN single point with band energies, 8 runs (20 atoms, 324 k-points, spin-polarised): from 46 s (bands at 44 k-points) to 3.9 min (bands at 320 k-points) on 16 vCPUs (AMD EPYC), summing to 16 min.", "BoltzTraP2, band interpolation and Boltzmann transport, 4 runs (20 atoms, 40 bands): from 7 s (44 irreducible k-points) to 13 s (455 irreducible k-points) on 4 vCPUs (Intel Xeon), summing to 37 s.", "Together these used 4.3 vCPU-hours."]}}